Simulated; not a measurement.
{"series": "Binding of C₂H₆O₇P₂²⁻, to give M(III) with 1 × 1-hydroxyethane-1,1-diphosphonate, at a net charge of +1", "what_changes": "the element M", "about": "These values are gathered from the members' own records, and the series may have further members that aren't given here. A pair of members is compared in the methods that have both. The methods disagree on it if two put it in opposite orders, each by more than any stated margin, and it's otherwise too close to tell if one is within that margin. Signs are counted likewise. A percentage is null where the mean size is within the margin. Agreement between methods doesn't show that they're right.", "quantities": [{"quantity": "log₁₀ K of binding, with 12 outer waters", "methods_and_checks": ["Single points in def2-TZVPD and SMD water, with any CCSD(T) in a local approximation (DLPNO) and near its basis limit, on B3LYP-D4's structures and vibrations of the lowest forms that a learned potential proposed, at 25 °C. Any CCSD(T) has ωB97M-V's outer waters. All methods share their arrangements, which scatter by about 6 kJ/mol a solute, so small differences between members may be chance. Against 553 binding constants that were measured, or follow from measured constants, ωB97M-V's values with 12 outer waters were 2.5 powers of ten off on average (50% of their mean size), with a mean error of +1.8. The other methods' average misses were: PBE0-D3(BJ) 3.3, r²SCAN-D4 2.9, CCSD(T) 2.5 (on 131). Between like-charged cases that differ only in the ion or the ligand, the 2741 changes were off by 67% of their measured mean size, and 92% of the 1754 of a power of ten or more had the right sign. Within one oxidation state, the 2708 changes were off by 67% of their measured mean size, and 92% of the 1736 of a power of ten or more had the right sign. The check of ωB97M-V, whose marks were 2 powers of ten, 50% and 85%, was missed."], "members": [{"member": "Al", "note": "[Al(H₂O)₆]³⁺ + C₂H₆O₇P₂²⁻ ⇌ [Al(C₂H₆O₇P₂)(H₂O)₅]⁺ + H₂O.", "ωB97M-V": 8.0, "PBE0-D3(BJ)": 8.9, "r²SCAN-D4": 7.9}, {"member": "Sc", "note": "[Sc(H₂O)₇]³⁺ + C₂H₆O₇P₂²⁻ ⇌ [Sc(C₂H₆O₇P₂)(H₂O)₅]⁺ + 2 H₂O.", "ωB97M-V": 9.4, "PBE0-D3(BJ)": 11.4, "r²SCAN-D4": 9.3}, {"member": "Ti", "note": "[Ti(H₂O)₆]³⁺ + C₂H₆O₇P₂²⁻ ⇌ [Ti(C₂H₆O₇P₂)(H₂O)₄]⁺ + 2 H₂O.", "ωB97M-V": 8.3, "PBE0-D3(BJ)": 10.2, "r²SCAN-D4": 8.4}, {"member": "V", "note": "[V(H₂O)₆]³⁺ + C₂H₆O₇P₂²⁻ ⇌ [V(C₂H₆O₇P₂)(H₂O)₄]⁺ + 2 H₂O.", "ωB97M-V": 8.0, "PBE0-D3(BJ)": 10.6, "r²SCAN-D4": 8.5}, {"member": "Cr", "note": "[Cr(H₂O)₆]³⁺ + C₂H₆O₇P₂²⁻ ⇌ [Cr(C₂H₆O₇P₂)(H₂O)₄]⁺ + 2 H₂O.", "ωB97M-V": 9.9, "PBE0-D3(BJ)": 11.2, "r²SCAN-D4": 9.3}, {"member": "Mn", "note": "[Mn(H₂O)₆]³⁺ + C₂H₆O₇P₂²⁻ ⇌ [Mn(C₂H₆O₇P₂)(H₂O)₄]⁺ + 2 H₂O.", "ωB97M-V": 10.6, "PBE0-D3(BJ)": 12.3, "r²SCAN-D4": 10.7}, {"member": "Fe", "note": "[Fe(H₂O)₆]³⁺ + C₂H₆O₇P₂²⁻ ⇌ [Fe(C₂H₆O₇P₂)(H₂O)₅]⁺ + H₂O.", "ωB97M-V": 7.2, "PBE0-D3(BJ)": 9.5, "r²SCAN-D4": 8.3}, {"member": "Co", "note": "[Co(H₂O)₆]³⁺ + C₂H₆O₇P₂²⁻ ⇌ [Co(C₂H₆O₇P₂)(H₂O)₄]⁺ + 2 H₂O.", "ωB97M-V": 7.3, "PBE0-D3(BJ)": 9.9, "r²SCAN-D4": 8.5}, {"member": "Ga", "note": "[Ga(H₂O)₆]³⁺ + C₂H₆O₇P₂²⁻ ⇌ [Ga(C₂H₆O₇P₂)(H₂O)₄]⁺ + 2 H₂O.", "ωB97M-V": 7.7, "PBE0-D3(BJ)": 9.7, "r²SCAN-D4": 8.1}, {"member": "Y", "note": "[Y(H₂O)₈]³⁺ + C₂H₆O₇P₂²⁻ ⇌ [Y(C₂H₆O₇P₂)(H₂O)₆]⁺ + 2 H₂O.", "ωB97M-V": 8.2, "PBE0-D3(BJ)": 11.5, "r²SCAN-D4": 9.3}, {"member": "Mo", "note": "[Mo(H₂O)₆]³⁺ + C₂H₆O₇P₂²⁻ ⇌ [Mo(C₂H₆O₇P₂)(H₂O)₄]⁺ + 2 H₂O.", "ωB97M-V": 8.4, "PBE0-D3(BJ)": 9.5, "r²SCAN-D4": 9.2}, {"member": "Ru", "note": "[Ru(H₂O)₆]³⁺ + C₂H₆O₇P₂²⁻ ⇌ [Ru(C₂H₆O₇P₂)(H₂O)₄]⁺ + 2 H₂O.", "ωB97M-V": 8.4, "PBE0-D3(BJ)": 10.2, "r²SCAN-D4": 9.6}, {"member": "In", "note": "[In(H₂O)₆]³⁺ + C₂H₆O₇P₂²⁻ ⇌ [In(C₂H₆O₇P₂)(H₂O)₄]⁺ + 2 H₂O.", "ωB97M-V": 10.3, "PBE0-D3(BJ)": 11.8, "r²SCAN-D4": 10.5}, {"member": "La", "note": "[La(H₂O)₉]³⁺ + C₂H₆O₇P₂²⁻ ⇌ [La(C₂H₆O₇P₂)(H₂O)₆]⁺ + 3 H₂O.", "ωB97M-V": 8.6, "PBE0-D3(BJ)": 11.8, "r²SCAN-D4": 8.9}, {"member": "Ce", "note": "[Ce(H₂O)₈]³⁺ + C₂H₆O₇P₂²⁻ ⇌ [Ce(C₂H₆O₇P₂)(H₂O)₆]⁺ + 2 H₂O.", "ωB97M-V": 10.6, "PBE0-D3(BJ)": 10.4, "r²SCAN-D4": 9.9}, {"member": "Bi", "note": "[Bi(H₂O)₈]³⁺ + C₂H₆O₇P₂²⁻ ⇌ [Bi(C₂H₆O₇P₂)(H₂O)₆]⁺ + 2 H₂O.", "ωB97M-V": 9.9, "PBE0-D3(BJ)": 10.4, "r²SCAN-D4": 8.6}], "agreement": {"margin": 0.5, "all methods": {"on_each_member's_sign": {"agree": 16, "disagree": 0}, "on_each_pair's_order": {"agree": 43, "disagree": 14, "too_close_to_tell": 63}}, "PBE0-D3(BJ) against ωB97M-V": {"on_each_member's_sign": {"agree": 16, "disagree": 0}, "on_each_pair's_order": {"agree": 55, "disagree": 9, "too_close_to_tell": 56}, "mean_difference": 1.78, "mean_absolute_difference_as_percent_of_the_mean_size": 20.5, "mean_absolute_difference_in_changes_between_members_as_percent_of_their_mean_size": 81.5}, "r²SCAN-D4 against ωB97M-V": {"on_each_member's_sign": {"agree": 16, "disagree": 0}, "on_each_pair's_order": {"agree": 60, "disagree": 4, "too_close_to_tell": 56}, "mean_difference": 0.263, "mean_absolute_difference_as_percent_of_the_mean_size": 7.0, "mean_absolute_difference_in_changes_between_members_as_percent_of_their_mean_size": 63.2}}}, {"quantity": "log₁₀ K of binding, with no outer waters", "methods_and_checks": ["Single points in def2-TZVPD and SMD water, with any CCSD(T) in a local approximation (DLPNO) and near its basis limit, on B3LYP-D4's structures and vibrations of the lowest forms that a learned potential proposed, at 25 °C. Each species' form was chosen by ωB97M-V, allowing for outer waters, and so needn't be its lowest without them, or in another method. Against 553 binding constants that were measured, or follow from measured constants, ωB97M-V's values with no outer waters were 9.3 powers of ten off on average (185% of their mean size), with a mean error of +9.3. The other methods' average misses were: PBE0-D3(BJ) 10.0, r²SCAN-D4 10.1, LC-ωPBE-D3(BJ) 10.4, CCSD(T) 9.1 (on 188). Between like-charged cases that differ only in the ion or the ligand, the 2741 changes were off by 121% of their measured mean size, and 93% of the 1754 of a power of ten or more had the right sign. Within one oxidation state, the 2708 changes were off by 120% of their measured mean size, and 93% of the 1736 of a power of ten or more had the right sign. The check of ωB97M-V, whose marks were 2 powers of ten, 50% and 85%, was missed."], "members": [{"member": "Al", "note": "[Al(H₂O)₆]³⁺ + C₂H₆O₇P₂²⁻ ⇌ [Al(C₂H₆O₇P₂)(H₂O)₅]⁺ + H₂O.", "ωB97M-V": 21.1, "PBE0-D3(BJ)": 23.0, "r²SCAN-D4": 22.2, "LC-ωPBE-D3(BJ)": 22.3}, {"member": "Sc", "note": "[Sc(H₂O)₇]³⁺ + C₂H₆O₇P₂²⁻ ⇌ [Sc(C₂H₆O₇P₂)(H₂O)₅]⁺ + 2 H₂O.", "ωB97M-V": 21.7, "PBE0-D3(BJ)": 23.3, "r²SCAN-D4": 22.2, "LC-ωPBE-D3(BJ)": 23.2}, {"member": "Ti", "note": "[Ti(H₂O)₆]³⁺ + C₂H₆O₇P₂²⁻ ⇌ [Ti(C₂H₆O₇P₂)(H₂O)₄]⁺ + 2 H₂O.", "ωB97M-V": 23.8, "PBE0-D3(BJ)": 25.5, "r²SCAN-D4": 24.2, "LC-ωPBE-D3(BJ)": 25.2}, {"member": "V", "note": "[V(H₂O)₆]³⁺ + C₂H₆O₇P₂²⁻ ⇌ [V(C₂H₆O₇P₂)(H₂O)₄]⁺ + 2 H₂O.", "ωB97M-V": 25.1, "PBE0-D3(BJ)": 27.1, "r²SCAN-D4": 26.4, "LC-ωPBE-D3(BJ)": 26.3}, {"member": "Cr", "note": "[Cr(H₂O)₆]³⁺ + C₂H₆O₇P₂²⁻ ⇌ [Cr(C₂H₆O₇P₂)(H₂O)₄]⁺ + 2 H₂O.", "ωB97M-V": 26.3, "PBE0-D3(BJ)": 28.0, "r²SCAN-D4": 26.9, "LC-ωPBE-D3(BJ)": 28.0}, {"member": "Mn", "note": "[Mn(H₂O)₆]³⁺ + C₂H₆O₇P₂²⁻ ⇌ [Mn(C₂H₆O₇P₂)(H₂O)₄]⁺ + 2 H₂O.", "ωB97M-V": 29.6, "PBE0-D3(BJ)": 31.5, "r²SCAN-D4": 30.7, "LC-ωPBE-D3(BJ)": 31.2}, {"member": "Fe", "note": "[Fe(H₂O)₆]³⁺ + C₂H₆O₇P₂²⁻ ⇌ [Fe(C₂H₇O₇P₂)(OH)(H₂O)₄]⁺ + H₂O.", "ωB97M-V": 23.1, "PBE0-D3(BJ)": 25.8, "r²SCAN-D4": 26.3, "LC-ωPBE-D3(BJ)": 24.7}, {"member": "Co", "note": "[Co(H₂O)₆]³⁺ + C₂H₆O₇P₂²⁻ ⇌ [Co(C₂H₆O₇P₂)(H₂O)₄]⁺ + 2 H₂O.", "ωB97M-V": 27.2, "PBE0-D3(BJ)": 29.1, "r²SCAN-D4": 28.5, "LC-ωPBE-D3(BJ)": 28.5}, {"member": "Ga", "note": "[Ga(H₂O)₆]³⁺ + C₂H₆O₇P₂²⁻ ⇌ [Ga(C₂H₆O₇P₂)(H₂O)₄]⁺ + 2 H₂O.", "ωB97M-V": 24.7, "PBE0-D3(BJ)": 26.0, "r²SCAN-D4": 25.1, "LC-ωPBE-D3(BJ)": 25.8}, {"member": "Y", "note": "[Y(H₂O)₈]³⁺ + C₂H₆O₇P₂²⁻ ⇌ [Y(C₂H₆O₇P₂)(H₂O)₇]⁺ + H₂O.", "ωB97M-V": 14.9, "PBE0-D3(BJ)": 15.3, "r²SCAN-D4": 15.2, "LC-ωPBE-D3(BJ)": 14.9}, {"member": "Mo", "note": "[Mo(H₂O)₆]³⁺ + C₂H₆O₇P₂²⁻ ⇌ [Mo(C₂H₆O₇P₂)(H₂O)₄]⁺ + 2 H₂O.", "ωB97M-V": 22.6, "PBE0-D3(BJ)": 23.9, "r²SCAN-D4": 23.6, "LC-ωPBE-D3(BJ)": 23.0}, {"member": "Ru", "note": "[Ru(H₂O)₆]³⁺ + C₂H₆O₇P₂²⁻ ⇌ [Ru(C₂H₆O₇P₂)(H₂O)₄]⁺ + 2 H₂O.", "ωB97M-V": 25.9, "PBE0-D3(BJ)": 27.6, "r²SCAN-D4": 27.2, "LC-ωPBE-D3(BJ)": 26.6}, {"member": "In", "note": "[In(H₂O)₆]³⁺ + C₂H₆O₇P₂²⁻ ⇌ [In(C₂H₆O₇P₂)(H₂O)₄]⁺ + 2 H₂O.", "ωB97M-V": 21.4, "PBE0-D3(BJ)": 22.7, "r²SCAN-D4": 21.9, "LC-ωPBE-D3(BJ)": 22.3}, {"member": "La", "note": "[La(H₂O)₉]³⁺ + C₂H₆O₇P₂²⁻ ⇌ [La(C₂H₆O₇P₂)(H₂O)₆]⁺ + 3 H₂O.", "ωB97M-V": 13.7, "PBE0-D3(BJ)": 15.2, "r²SCAN-D4": 13.2, "LC-ωPBE-D3(BJ)": 15.6}, {"member": "Ce", "note": "[Ce(H₂O)₈]³⁺ + C₂H₆O₇P₂²⁻ ⇌ [Ce(C₂H₆O₇P₂)(H₂O)₆]⁺ + 2 H₂O.", "ωB97M-V": 15.4, "PBE0-D3(BJ)": 15.4, "r²SCAN-D4": 15.3, "LC-ωPBE-D3(BJ)": 16.0}, {"member": "Bi", "note": "[Bi(H₂O)₈]³⁺ + C₂H₆O₇P₂²⁻ ⇌ [Bi(C₂H₆O₇P₂)(H₂O)₆]⁺ + 2 H₂O.", "ωB97M-V": 19.0, "PBE0-D3(BJ)": 19.8, "r²SCAN-D4": 18.6, "LC-ωPBE-D3(BJ)": 20.3}], "agreement": {"margin": 0.5, "all methods": {"on_each_member's_sign": {"agree": 16, "disagree": 0}, "on_each_pair's_order": {"agree": 103, "disagree": 3, "too_close_to_tell": 14}}, "PBE0-D3(BJ) against ωB97M-V": {"on_each_member's_sign": {"agree": 16, "disagree": 0}, "on_each_pair's_order": {"agree": 107, "disagree": 0, "too_close_to_tell": 13}, "mean_difference": 1.48, "mean_absolute_difference_as_percent_of_the_mean_size": 6.7, "mean_absolute_difference_in_changes_between_members_as_percent_of_their_mean_size": 13.6}, "r²SCAN-D4 against ωB97M-V": {"on_each_member's_sign": {"agree": 16, "disagree": 0}, "on_each_pair's_order": {"agree": 109, "disagree": 2, "too_close_to_tell": 9}, "mean_difference": 0.75, "mean_absolute_difference_as_percent_of_the_mean_size": 3.9, "mean_absolute_difference_in_changes_between_members_as_percent_of_their_mean_size": 17.7}, "LC-ωPBE-D3(BJ) against ωB97M-V": {"on_each_member's_sign": {"agree": 16, "disagree": 0}, "on_each_pair's_order": {"agree": 108, "disagree": 1, "too_close_to_tell": 11}, "mean_difference": 1.15, "mean_absolute_difference_as_percent_of_the_mean_size": 5.2, "mean_absolute_difference_in_changes_between_members_as_percent_of_their_mean_size": 11.2}}}, {"quantity": "the product's shortest bond from the centre to that ligand, in Å", "methods_and_checks": ["B3LYP-D4 in C-PCM water, with no outer waters. Each species' form was chosen by ωB97M-V, allowing for outer waters, and so needn't be its lowest without them, or in another method."], "members": [{"member": "Al", "note": "In [Al(C₂H₆O₇P₂)(H₂O)₅]⁺.", "B3LYP-D4": 1.815}, {"member": "Sc", "note": "In [Sc(C₂H₆O₇P₂)(H₂O)₅]⁺.", "B3LYP-D4": 2.039}, {"member": "Ti", "note": "In [Ti(C₂H₆O₇P₂)(H₂O)₄]⁺.", "B3LYP-D4": 1.913}, {"member": "V", "note": "In [V(C₂H₆O₇P₂)(H₂O)₄]⁺.", "B3LYP-D4": 1.948}, {"member": "Cr", "note": "In [Cr(C₂H₆O₇P₂)(H₂O)₄]⁺.", "B3LYP-D4": 1.915}, {"member": "Mn", "note": "In [Mn(C₂H₆O₇P₂)(H₂O)₄]⁺.", "B3LYP-D4": 1.865}, {"member": "Fe", "note": "In [Fe(C₂H₇O₇P₂)(OH)(H₂O)₄]⁺.", "B3LYP-D4": 1.91}, {"member": "Co", "note": "In [Co(C₂H₆O₇P₂)(H₂O)₄]⁺.", "B3LYP-D4": 1.887}, {"member": "Ga", "note": "In [Ga(C₂H₆O₇P₂)(H₂O)₄]⁺.", "B3LYP-D4": 1.951}, {"member": "Y", "note": "In [Y(C₂H₆O₇P₂)(H₂O)₇]⁺.", "B3LYP-D4": 2.302}, {"member": "Mo", "note": "In [Mo(C₂H₆O₇P₂)(H₂O)₄]⁺.", "B3LYP-D4": 2.082}, {"member": "Ru", "note": "In [Ru(C₂H₆O₇P₂)(H₂O)₄]⁺.", "B3LYP-D4": 2.011}, {"member": "In", "note": "In [In(C₂H₆O₇P₂)(H₂O)₄]⁺.", "B3LYP-D4": 2.158}, {"member": "La", "note": "In [La(C₂H₆O₇P₂)(H₂O)₆]⁺.", "B3LYP-D4": 2.477}, {"member": "Ce", "note": "In [Ce(C₂H₆O₇P₂)(H₂O)₆]⁺.", "B3LYP-D4": 2.451}, {"member": "Bi", "note": "In [Bi(C₂H₆O₇P₂)(H₂O)₆]⁺.", "B3LYP-D4": 2.311}]}]}